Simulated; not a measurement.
{"formula": "InSbS", "space_group": "C2/m", "property": "one free layer's structure and bands, and the energy to peel it off the crystal", "method": {"name": "r²SCAN+rVV10, with HSE06 for the gap that is marked so", "program": "dft", "known_error": "In our tests its exfoliation energies lay within the wide scatter of measurements for three crystals and 35% under the one measurement for a fourth, the gaps of 11 monolayers were on average a fifth narrower than tunnelling spectra give on a substrate (which itself narrows them), and the ionisation energies of three dichalcogenides were within 0.15 eV of the usual values on a substrate, so that with the narrow gaps their affinities came out 0.4 to 0.6 eV too large, while wide-gap BN's ionisation energy was 1.5 eV too small. Those tests were all without HSE06."}, "notes": ["X lies along the layer's a, and Y along its b.", "The layer's other figures leave out spin–orbit coupling.", "The shortest contact between the crystal's layers is S–S.", "The layer was relaxed with about 14 Å of vacuum between its images, keeping its symmetry, and wasn't tested for distortions or unstable vibrations. Its cell is converged to about 0.3% by its stress, with any steps made between relaxations in fixed cells.", "The space group and the ground state are the bulk crystal's, as are the sizes of the errors in the later notes, though their warnings about the method hold for the layer too.", "The remaining notes are on the crystal's structure and ground state.", "Without spin–orbit coupling, a narrow gap in r²SCAN+rVV10 of a compound of Sb, Te, Hg or Tl can be too wide as well as too narrow."], "caution": "Some of these results are doubtful; see the notes after them.", "structure": {"free_layer": {"layer_group_in_its_standard_setting": "p2_1/m11", "cell": {"a": 3.985, "b": 7.829, "gamma": 90.0}, "columns": ["element", "x", "y", "height_Å"], "atoms": [["In", 0.25, 0.853, -0.842], ["In", 0.75, 0.147, 0.842], ["Sb", 0.25, 0.4969, -1.021], ["Sb", 0.75, 0.5031, 1.021], ["S", 0.75, 0.0292, -1.576], ["S", 0.25, 0.9708, 1.576]], "relaxed_in": "r²SCAN+rVV10"}, "bulk_crystal": {"cell": {"a": 12.235, "b": 3.984, "c": 7.869, "beta": 112.81}, "sites": [["In", "4i", 0.1759, 0, 0.1062], ["Sb", "4i", 0.1584, 0, 0.4481], ["S", "4i", 0.3891, 0, 0.1122]], "relaxed_in": "r²SCAN+rVV10", "starting_structure": "a calculated one from the Alexandria database"}}, "values": {"exfoliation_energy_meV_per_Å2": 18.5, "exfoliation_energy_meV_per_atom": 97, "layer_band_gap_eV": 2.15, "layer_gap_is_direct": true, "layer_valence_top_at": "a point 0.3 of the way from Γ to Y", "layer_conduction_bottom_at": "a point 0.3 of the way from Γ to Y", "layer_band_gap_hse06_eV": 2.51, "layer_band_gap_with_spin_orbit_eV": 2.09, "layer_ionisation_energy_eV": 5.57, "layer_electron_affinity_eV": 3.42, "layer_magnetic_order": "none", "layer_thickness_between_outermost_nuclei_Å": 3.15, "layer_strain_when_freed_percent": {"least": -0.5, "greatest": 0.0}, "layer_spacing_in_the_crystal_Å": 5.64, "shortest_contact_between_layers_Å": 3.77}, "ground_state": {"method": "r²SCAN+rVV10", "program": "dft", "energy_above_hull_meV_per_atom": 42, "magnetic_order": "none"}, "notes_on_the_results": {"notes": ["Where the edges lie is less sure than the gap, since other valleys may come close.", "In HSE06, by the DFT code, at the same positions and without spin–orbit coupling, the layer's gap is 2.51 eV, direct or nearly so. The crystal's gap in HSE06 is 1.41 eV.", "In the DFT code's r²SCAN+rVV10, the layer's gap is 2.09 eV with spin–orbit coupling and 2.15 eV without."]}, "run_times": {"this_property": ["r²SCAN+rVV10 single point, 13 runs (6 atoms): from 12 s (90 k-points) to 32 s (18 k-points, cell with vacuum) on 4 vCPUs, summing to 4.0 min.", "r²SCAN+rVV10 relaxation in a fixed cell, 4 runs (6 atoms, 18 k-points, cell with vacuum): from 80 s (4 steps) to 2.1 min (7 steps) on 4 vCPUs (Intel Xeon), summing to 6.3 min.", "r²SCAN+rVV10 single point with band energies, 4 runs (6 atoms, cell with vacuum): from 7 s (18 k-points, bands at 54 k-points) to 10 s (18 k-points, bands at 63 k-points) on 16 vCPUs (AMD EPYC), summing to 33 s.", "r²SCAN+rVV10 single point with band energies, 2 runs (6 atoms, bands at 34 k-points, cell with vacuum): 31 s (16 k-points) and 48 s (18 k-points) on 4 vCPUs (Intel Xeon).", "HSE06 single point with band energies, 2 runs (6 atoms, bands at 5 k-points): 51 s (108 k-points) and 2.5 min (18 k-points, cell with vacuum) on 16 vCPUs (AMD EPYC).", "r²SCAN+rVV10+SOC single point with band energies (6 atoms, 12 k-points, bands at 18 k-points, cell with vacuum): 21 s on 16 vCPUs (AMD EPYC).", "Together these used 1.9 vCPU-hours."]}}